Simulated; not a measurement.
{"material": "amorphous In₀.₈La₀.₂O₁.₅ on 4H-SiC", "family": "amorphous insulators on GaN and silicon carbide", "design": {"channel": "4H-SiC", "host": "In", "guest": "La", "share": 0.2, "nitrogen": 0}, "what": "one periodic stack of amorphous In₀.₈La₀.₂O₁.₅ and 4H-SiC(0001), with two interfaces", "formula": "In32La8C120H24O72Si120", "method": "Quenched from the melt with the learned potential PET-MAD, and partly relaxed in r²SCAN with the channel's inner planes held. The barriers use this stack's line-up, HSE06 edges for the channel, and dielectric-dependent PBE0 edges for the vibrating glass. The channel is two mirrored halves, whose backs are capped with hydrogen and face each other across a gap.", "check_against_measurements": {"summary": "Barriers for holes were compared with 18 photoemission values from three groups, mostly of simple oxides on GaN. A change of insulator within one group's values was 0.63 eV off, against 1.03 eV for predicting no change, but among the metal oxides alone it was hardly better than predicting no change. Barriers for electrons failed the same check (1.6 eV off, no better than no change), and oxynitrides, the interface's own dipole and the other properties are unchecked.", "properties": {"barrier for holes": {"bar": "missed, with an error in a change of 0.63 eV, where 0.5 was allowed and predicting no change gives 1.03", "least_change_taken_as_resolved": "0.65 eV"}}, "failed": {"barrier for electrons": "an error in a change of 1.63 eV, against a bar of 0.50 and 1.60 for predicting no change"}}, "known_limit": "Against 12 measured cases on GaN and SiC, ten of this method's conduction edges were within about 0.8 eV, as often high as low. MgO's was about 3 eV too low, and that of an oxide of Al and Ti 1.5 eV too high. So a change in the barrier for electrons between insulators was no better than predicting none.", "caveats": ["By our own rule, a cell is partly crystallised if its cations' strongest Bragg peak is over half a perfect crystal's. Glassy ones have 0.15 to 0.4 of it, and some lie between.", "The hybrid's gaps of these glasses can miss those of real films by about 2 eV either way. Silica's is 9.9 eV against a measured 8.9 (Afanas'ev and Stesmans, 2000), and MgO's barriers on GaN are 2.3 eV for holes and 0.1 for electrons, against a measured 1.2 and 2.8 (Supardan and colleagues, 2019)."], "quench_ps": 13.8, "partly_crystallised": false, "strongest_bragg_peak_of_the_cations": 0.367, "barriers_ev": {"electrons": -1.915, "holes": 1.958}, "r2scan_gap_at_one_k_point_ev": 1.245, "largest_force_left_ev_angstrom": 0.056, "structure_from_learned_potential": {"lattice_angstrom": [[9.228, 5.328, 0.0], [-9.228, 5.328, 0.0], [0.0, 0.0, 45.154]], "sites_fractional": [["Si", 0.9977, 0.4978, 0.6079], ["Si", 0.1631, 0.8307, 0.609], ["Si", 0.9959, 0.9988, 0.6083], ["Si", 0.1639, 0.3338, 0.6072], ["Si", 0.3315, 0.6682, 0.6061], ["Si", 0.3312, 0.1689, 0.607], ["Si", 0.4991, 0.5025, 0.608], ["Si", 0.6662, 0.8355, 0.6071], ["Si", 0.4973, 0.0035, 0.6063], ["Si", 0.6653, 0.3338, 0.6076], ["Si", 0.836, 0.6651, 0.6089], ["Si", 0.8304, 0.1638, 0.6062], ["C", 0.1634, 0.6659, 0.5937], ["C", 0.3284, 0.9995, 0.5937], ["C", 0.1638, 0.167, 0.5937], ["C", 0.3321, 0.5007, 0.5934], ["C", 0.4988, 0.8356, 0.593], ["C", 0.4992, 0.3355, 0.5937], ["C", 0.6677, 0.6673, 0.5944], ["C", 0.8317, 0.9988, 0.5925], ["C", 0.6647, 0.1678, 0.5928], ["C", 0.8325, 0.4988, 0.5935], ["C", 0.9994, 0.8332, 0.5942], ["C", 0.9983, 0.333, 0.5931], ["Si", 0.1655, 0.6666, 0.5515], ["Si", 0.3318, 0.9995, 0.5515], ["Si", 0.1658, 0.1665, 0.5516], ["Si", 0.3331, 0.4999, 0.5514], ["Si", 0.5001, 0.8339, 0.5512], ["Si", 0.5001, 0.334, 0.5515], ["Si", 0.6672, 0.6667, 0.5519], ["Si", 0.8331, 0.9995, 0.5512], ["Si", 0.6664, 0.1671, 0.5512], ["Si", 0.8332, 0.4998, 0.5516], ["Si", 0.9999, 0.8332, 0.552], ["Si", 0.9998, 0.3335, 0.5513], ["C", 0.1667, 0.5, 0.5373], ["C", 0.3333, 0.8333, 0.5373], ["C", 0.1667, 1.0, 0.5373], ["C", 0.3333, 0.3333, 0.5373], ["C", 0.5, 0.6667, 0.5373], ["C", 0.5, 0.1667, 0.5373], ["C", 0.6667, 0.5, 0.5373], ["C", 0.8333, 0.8333, 0.5373], ["C", 0.6667, 1.0, 0.5373], ["C", 0.8333, 0.3333, 0.5373], ["C", 0.0, 0.6667, 0.5373], ["C", 0.0, 0.1667, 0.5373], ["Si", 0.1667, 0.5, 0.4954], ["Si", 0.3333, 0.8333, 0.4954], ["Si", 0.1667, 1.0, 0.4954], ["Si", 0.3333, 0.3333, 0.4954], ["Si", 0.5, 0.6667, 0.4954], ["Si", 0.5, 0.1667, 0.4954], ["Si", 0.6667, 0.5, 0.4954], ["Si", 0.8333, 0.8333, 0.4954], ["Si", 0.6667, 1.0, 0.4954], ["Si", 0.8333, 0.3333, 0.4954], ["Si", 0.0, 0.6667, 0.4954], ["Si", 0.0, 0.1667, 0.4954], ["C", 0.1667, 0.6667, 0.4814], ["C", 0.3333, 0.0, 0.4814], ["C", 0.1667, 0.1667, 0.4814], ["C", 0.3333, 0.5, 0.4814], ["C", 0.5, 0.8333, 0.4814], ["C", 0.5, 0.3333, 0.4814], ["C", 0.6667, 0.6667, 0.4814], ["C", 0.8333, 0.0, 0.4814], ["C", 0.6667, 0.1667, 0.4814], ["C", 0.8333, 0.5, 0.4814], ["C", 0.0, 0.8333, 0.4814], ["C", 0.0, 0.3333, 0.4814], ["Si", 0.1667, 0.6667, 0.4396], ["Si", 0.3333, 0.0, 0.4396], ["Si", 0.1667, 0.1667, 0.4396], ["Si", 0.3333, 0.5, 0.4396], ["Si", 0.5, 0.8333, 0.4396], ["Si", 0.5, 0.3333, 0.4396], ["Si", 0.6667, 0.6667, 0.4396], ["Si", 0.8333, 0.0, 0.4396], ["Si", 0.6667, 0.1667, 0.4396], ["Si", 0.8333, 0.5, 0.4396], ["Si", 0.0, 0.8333, 0.4396], ["Si", 0.0, 0.3333, 0.4396], ["C", 1.0, 0.5, 0.4258], ["C", 0.1667, 0.8333, 0.4258], ["C", 0.0, 0.0, 0.4258], ["C", 0.1667, 0.3333, 0.4258], ["C", 0.3333, 0.6667, 0.4258], ["C", 0.3333, 0.1667, 0.4258], ["C", 0.5, 0.5, 0.4258], ["C", 0.6667, 0.8333, 0.4258], ["C", 0.5, 1.0, 0.4258], ["C", 0.6667, 0.3333, 0.4258], ["C", 0.8333, 0.6667, 0.4258], ["C", 0.8333, 0.1667, 0.4258], ["Si", 1.0, 0.5, 0.3839], ["Si", 0.1667, 0.8333, 0.3839], ["Si", 0.0, 0.0, 0.3839], ["Si", 0.1667, 0.3333, 0.3839], ["Si", 0.3333, 0.6667, 0.3839], ["Si", 0.3333, 0.1667, 0.3839], ["Si", 0.5, 0.5, 0.3839], ["Si", 0.6667, 0.8333, 0.3839], ["Si", 0.5, 1.0, 0.3839], ["Si", 0.6667, 0.3333, 0.3839], ["Si", 0.8333, 0.6667, 0.3839], ["Si", 0.8333, 0.1667, 0.3839], ["C", 0.1667, 0.6667, 0.3699], ["C", 0.3333, 0.0, 0.3699], ["C", 0.1667, 0.1667, 0.3699], ["C", 0.3333, 0.5, 0.3699], ["C", 0.5, 0.8333, 0.3699], ["C", 0.5, 0.3333, 0.3699], ["C", 0.6667, 0.6667, 0.3699], ["C", 0.8333, 0.0, 0.3699], ["C", 0.6667, 0.1667, 0.3699], ["C", 0.8333, 0.5, 0.3699], ["C", 0.0, 0.8333, 0.3699], ["C", 0.0, 0.3333, 0.3699], ["H", 0.1667, 0.6667, 0.3462], ["H", 0.3333, 0.0, 0.3462], ["H", 0.1667, 0.1667, 0.3462], ["H", 0.3333, 0.5, 0.3462], ["H", 0.5, 0.8333, 0.3462], ["H", 0.5, 0.3333, 0.3462], ["H", 0.6667, 0.6667, 0.3462], ["H", 0.8333, 0.0, 0.3462], ["H", 0.6667, 0.1667, 0.3462], ["H", 0.8333, 0.5, 0.3462], ["H", 0.0, 0.8333, 0.3462], ["H", 0.0, 0.3333, 0.3462], ["Si", 0.0003, 0.5041, 0.9989], ["Si", 0.1726, 0.8386, 0.9982], ["Si", 0.0002, 0.0011, 0.9998], ["Si", 0.169, 0.3364, 0.0002], ["Si", 0.3384, 0.6694, 0.9988], ["Si", 0.3317, 0.1684, 0.001], ["Si", 0.5057, 0.5009, 0.9989], ["Si", 0.67, 0.8337, 0.9985], ["Si", 0.5059, 0.9982, 0.9998], ["Si", 0.6599, 0.3238, 0.0], ["Si", 0.8367, 0.6729, 0.9993], ["Si", 0.8363, 0.1689, 0.9988], ["C", 0.1694, 0.6694, 0.0124], ["C", 0.3381, 0.0027, 0.0132], ["C", 0.1652, 0.1681, 0.0142], ["C", 0.3373, 0.5019, 0.013], ["C", 0.5031, 0.8322, 0.0137], ["C", 0.4994, 0.3333, 0.0143], ["C", 0.6692, 0.6682, 0.0136], ["C", 0.8343, 0.0007, 0.0133], ["C", 0.669, 0.1648, 0.0143], ["C", 0.8306, 0.4993, 0.0123], ["C", 0.0048, 0.8363, 0.0134], ["C", 0.0026, 0.3379, 0.0132], ["Si", 0.1672, 0.6672, 0.055], ["Si", 0.3342, 0.0002, 0.0553], ["Si", 0.166, 0.1668, 0.0559], ["Si", 0.3342, 0.5006, 0.0553], ["Si", 0.5007, 0.833, 0.0555], ["Si", 0.5, 0.3335, 0.0558], ["Si", 0.667, 0.6671, 0.0554], ["Si", 0.8331, 0.9999, 0.0552], ["Si", 0.6671, 0.1661, 0.0557], ["Si", 0.8327, 0.4998, 0.055], ["Si", 0.0009, 0.8338, 0.0554], ["Si", 0.0003, 0.3342, 0.0553], ["C", 0.1667, 0.5, 0.0696], ["C", 0.3333, 0.8333, 0.0696], ["C", 0.1667, 1.0, 0.0696], ["C", 0.3333, 0.3333, 0.0696], ["C", 0.5, 0.6667, 0.0696], ["C", 0.5, 0.1667, 0.0696], ["C", 0.6667, 0.5, 0.0696], ["C", 0.8333, 0.8333, 0.0696], ["C", 0.6667, 1.0, 0.0696], ["C", 0.8333, 0.3333, 0.0696], ["C", 0.0, 0.6667, 0.0696], ["C", 0.0, 0.1667, 0.0696], ["Si", 0.1667, 0.5, 0.1115], ["Si", 0.3333, 0.8333, 0.1115], ["Si", 0.1667, 1.0, 0.1115], ["Si", 0.3333, 0.3333, 0.1115], ["Si", 0.5, 0.6667, 0.1115], ["Si", 0.5, 0.1667, 0.1115], ["Si", 0.6667, 0.5, 0.1115], ["Si", 0.8333, 0.8333, 0.1115], ["Si", 0.6667, 1.0, 0.1115], ["Si", 0.8333, 0.3333, 0.1115], ["Si", 0.0, 0.6667, 0.1115], ["Si", 0.0, 0.1667, 0.1115], ["C", 0.1667, 0.6667, 0.1255], ["C", 0.3333, 0.0, 0.1255], ["C", 0.1667, 0.1667, 0.1255], ["C", 0.3333, 0.5, 0.1255], ["C", 0.5, 0.8333, 0.1255], ["C", 0.5, 0.3333, 0.1255], ["C", 0.6667, 0.6667, 0.1255], ["C", 0.8333, 0.0, 0.1255], ["C", 0.6667, 0.1667, 0.1255], ["C", 0.8333, 0.5, 0.1255], ["C", 0.0, 0.8333, 0.1255], ["C", 0.0, 0.3333, 0.1255], ["Si", 0.1667, 0.6667, 0.1673], ["Si", 0.3333, 0.0, 0.1673], ["Si", 0.1667, 0.1667, 0.1673], ["Si", 0.3333, 0.5, 0.1673], ["Si", 0.5, 0.8333, 0.1673], ["Si", 0.5, 0.3333, 0.1673], ["Si", 0.6667, 0.6667, 0.1673], ["Si", 0.8333, 0.0, 0.1673], ["Si", 0.6667, 0.1667, 0.1673], ["Si", 0.8333, 0.5, 0.1673], ["Si", 0.0, 0.8333, 0.1673], ["Si", 0.0, 0.3333, 0.1673], ["C", 1.0, 0.5, 0.1811], ["C", 0.1667, 0.8333, 0.1811], ["C", 0.0, 0.0, 0.1811], ["C", 0.1667, 0.3333, 0.1811], ["C", 0.3333, 0.6667, 0.1811], ["C", 0.3333, 0.1667, 0.1811], ["C", 0.5, 0.5, 0.1811], ["C", 0.6667, 0.8333, 0.1811], ["C", 0.5, 1.0, 0.1811], ["C", 0.6667, 0.3333, 0.1811], ["C", 0.8333, 0.6667, 0.1811], ["C", 0.8333, 0.1667, 0.1811], ["Si", 1.0, 0.5, 0.223], ["Si", 0.1667, 0.8333, 0.223], ["Si", 0.0, 0.0, 0.223], ["Si", 0.1667, 0.3333, 0.223], ["Si", 0.3333, 0.6667, 0.223], ["Si", 0.3333, 0.1667, 0.223], ["Si", 0.5, 0.5, 0.223], ["Si", 0.6667, 0.8333, 0.223], ["Si", 0.5, 1.0, 0.223], ["Si", 0.6667, 0.3333, 0.223], ["Si", 0.8333, 0.6667, 0.223], ["Si", 0.8333, 0.1667, 0.223], ["C", 0.1667, 0.6667, 0.237], ["C", 0.3333, 0.0, 0.237], ["C", 0.1667, 0.1667, 0.237], ["C", 0.3333, 0.5, 0.237], ["C", 0.5, 0.8333, 0.237], ["C", 0.5, 0.3333, 0.237], ["C", 0.6667, 0.6667, 0.237], ["C", 0.8333, 0.0, 0.237], ["C", 0.6667, 0.1667, 0.237], ["C", 0.8333, 0.5, 0.237], ["C", 0.0, 0.8333, 0.237], ["C", 0.0, 0.3333, 0.237], ["H", 0.1667, 0.6667, 0.2607], ["H", 0.3333, 0.0, 0.2607], ["H", 0.1667, 0.1667, 0.2607], ["H", 0.3333, 0.5, 0.2607], ["H", 0.5, 0.8333, 0.2607], ["H", 0.5, 0.3333, 0.2607], ["H", 0.6667, 0.6667, 0.2607], ["H", 0.8333, 0.0, 0.2607], ["H", 0.6667, 0.1667, 0.2607], ["H", 0.8333, 0.5, 0.2607], ["H", 0.0, 0.8333, 0.2607], ["H", 0.0, 0.3333, 0.2607], ["La", 0.8623, 0.858, 0.9227], ["La", 0.7144, 0.1478, 0.8039], ["O", 0.6629, 0.3317, 0.6443], ["O", 0.9047, 0.1825, 0.6996], ["In", 0.2884, 0.588, 0.8735], ["O", 0.4945, 0.5046, 0.6448], ["O", 0.4932, 0.1752, 0.6982], ["O", 0.1591, 0.0464, 0.6951], ["In", 0.9885, 0.34, 0.9358], ["In", 0.3089, 0.0073, 0.6727], ["In", 0.0522, 0.8631, 0.8574], ["O", 0.5153, 0.4984, 0.9627], ["La", 0.028, 0.1052, 0.7988], ["In", 0.0375, 0.6422, 0.6794], ["In", 0.0089, 0.47, 0.8136], ["O", 0.8431, 0.1772, 0.9634], ["O", 0.2813, 0.3067, 0.7896], ["O", 0.3299, 0.3114, 0.9079], ["La", 0.0208, 0.3739, 0.7386], ["O", 0.4312, 0.5703, 0.7566], ["O", 0.2976, 0.3421, 0.6967], ["O", 0.6764, 0.8324, 0.9622], ["O", 0.3243, 0.4224, 0.853], ["O", 0.3685, 0.8695, 0.9084], ["In", 0.0265, 0.9627, 0.7302], ["O", 0.782, 0.9775, 0.7809], ["O", 0.4237, 0.7648, 0.8464], ["O", 0.6477, 0.0259, 0.8507], ["O", 0.9409, 0.6387, 0.8313], ["O", 0.5139, 0.9891, 0.9636], ["O", 0.8417, 0.6886, 0.9633], ["O", 0.8298, 0.331, 0.9052], ["In", 0.3084, 0.8066, 0.8059], ["O", 0.1651, 0.3403, 0.644], ["O", 0.1726, 0.3386, 0.963], ["O", 0.2298, 0.5866, 0.7983], ["O", 0.4881, 0.0082, 0.6428], ["O", 0.9938, 0.4893, 0.6446], ["O", 0.2236, 0.8392, 0.8457], ["In", 0.3816, 0.1891, 0.8057], ["O", 0.4929, 0.697, 0.6954], ["La", 0.7014, 0.4226, 0.7408], ["In", 0.8182, 0.2983, 0.6693], ["In", 0.4973, 0.3409, 0.6726], ["O", 0.7643, 0.6364, 0.773], ["O", 0.0153, 0.1974, 0.9079], ["O", 0.5907, 0.6875, 0.8141], ["In", 0.1627, 0.7025, 0.9305], ["O", 0.4818, 0.6591, 0.9022], ["O", 0.0966, 0.0008, 0.8976], ["La", 0.4372, 0.1045, 0.9314], ["In", 0.8939, 0.5032, 0.871], ["O", 0.187, 0.8528, 0.9621], ["O", 0.2614, 0.8139, 0.7597], ["In", 0.3772, 0.514, 0.8073], ["O", 0.4503, 0.0357, 0.8086], ["O", 0.9834, 0.6761, 0.9044], ["O", 0.4749, 0.1655, 0.8811], ["In", 0.7391, 0.609, 0.8207], ["La", 0.7342, 0.7212, 0.6808], ["In", 0.1571, 0.1578, 0.9357], ["In", 0.4593, 0.0435, 0.7372], ["O", 0.7153, 0.943, 0.9008], ["O", 0.6181, 0.5003, 0.7038], ["O", 0.3345, 0.1758, 0.6435], ["O", 0.6931, 0.5087, 0.8847], ["O", 0.0622, 0.9213, 0.7734], ["O", 0.8476, 0.6603, 0.6448], ["In", 0.4306, 0.9682, 0.8629], ["O", 0.3696, 0.884, 0.7006], ["O", 0.0826, 0.4969, 0.8576], ["O", 0.1651, 0.8226, 0.6462], ["O", 0.9876, 0.9966, 0.644], ["O", 0.6597, 0.8363, 0.6433], ["O", 0.3186, 0.1699, 0.9649], ["In", 0.3149, 0.5161, 0.6727], ["O", 0.9815, 0.741, 0.7142], ["O", 0.3327, 0.6734, 0.6425], ["O", 0.0862, 0.1822, 0.7436], ["In", 0.3224, 0.3241, 0.7426], ["O", 0.6335, 0.2965, 0.9644], ["In", 0.7648, 0.0419, 0.7351], ["O", 0.7023, 0.1931, 0.7474], ["In", 0.4885, 0.3651, 0.8696], ["O", 0.4387, 0.2167, 0.7581], ["O", 0.9656, 0.286, 0.7879], ["O", 0.9589, 0.1487, 0.8465], ["In", 0.8258, 0.1685, 0.8774], ["O", 0.5453, 0.8933, 0.7478], ["In", 0.4968, 0.8521, 0.6672], ["In", 0.3589, 0.7092, 0.7318], ["O", 0.1969, 0.0927, 0.8365], ["O", 0.7973, 0.8693, 0.7254], ["In", 0.6418, 0.8234, 0.8574], ["O", 0.9998, 0.0019, 0.9632], ["O", 0.8279, 0.8032, 0.8532], ["O", 0.182, 0.5228, 0.9159], ["O", 0.5488, 0.3909, 0.8236], ["In", 0.0746, 0.1649, 0.6744], ["In", 0.6543, 0.7554, 0.7668], ["In", 0.3608, 0.5007, 0.935], ["O", 0.9406, 0.5081, 0.7688], ["In", 0.0234, 0.7216, 0.7607], ["O", 0.8752, 0.4414, 0.7034], ["In", 0.533, 0.8436, 0.9317], ["In", 0.1491, 0.2075, 0.8701], ["O", 0.1817, 0.5659, 0.7035], ["La", 0.7542, 0.489, 0.9336], ["O", 0.8275, 0.1557, 0.6419], ["O", 0.9957, 0.5129, 0.962], ["O", 0.8094, 0.3297, 0.8388], ["O", 0.3489, 0.6736, 0.9621]]}, "structure_after_r2scan": {"lattice_angstrom": [[9.228, 5.328, 0.0], [-9.228, 5.328, 0.0], [0.0, 0.0, 45.154]], "sites_fractional": [["Si", 0.9979, 0.4975, 0.6076], ["Si", 0.1629, 0.8299, 0.6091], ["Si", 0.9973, 0.9982, 0.6087], ["Si", 0.1639, 0.3334, 0.6071], ["Si", 0.3311, 0.6673, 0.6061], ["Si", 0.3311, 0.1682, 0.6071], ["Si", 0.4989, 0.502, 0.6076], ["Si", 0.6661, 0.8347, 0.6068], ["Si", 0.4977, 0.0028, 0.6063], ["Si", 0.6669, 0.3332, 0.607], ["Si", 0.8352, 0.6644, 0.6084], ["Si", 0.8304, 0.1625, 0.6061], ["C", 0.1636, 0.6656, 0.5937], ["C", 0.3287, 0.9992, 0.594], ["C", 0.1641, 0.1664, 0.5939], ["C", 0.3319, 0.5003, 0.5934], ["C", 0.4986, 0.8348, 0.5931], ["C", 0.4994, 0.3346, 0.5939], ["C", 0.6671, 0.6666, 0.5941], ["C", 0.8328, 0.998, 0.5928], ["C", 0.665, 0.1667, 0.5927], ["C", 0.833, 0.4987, 0.5932], ["C", 0.9996, 0.8328, 0.5943], ["C", 0.9981, 0.3323, 0.5932], ["Si", 0.1655, 0.6665, 0.5515], ["Si", 0.3317, 0.9994, 0.5516], ["Si", 0.1657, 0.1663, 0.5516], ["Si", 0.3331, 0.4998, 0.5513], ["Si", 0.5, 0.8338, 0.5512], ["Si", 0.5, 0.3338, 0.5515], ["Si", 0.6671, 0.6666, 0.5517], ["Si", 0.8335, 0.9994, 0.5513], ["Si", 0.6664, 0.1668, 0.5511], ["Si", 0.8334, 0.4997, 0.5514], ["Si", 0.0001, 0.8333, 0.552], ["Si", 0.9997, 0.3333, 0.5513], ["C", 0.1667, 0.5, 0.5373], ["C", 0.3333, 0.8333, 0.5373], ["C", 0.1667, 1.0, 0.5373], ["C", 0.3333, 0.3333, 0.5373], ["C", 0.5, 0.6667, 0.5373], ["C", 0.5, 0.1667, 0.5373], ["C", 0.6667, 0.5, 0.5373], ["C", 0.8333, 0.8333, 0.5373], ["C", 0.6667, 1.0, 0.5373], ["C", 0.8333, 0.3333, 0.5373], ["C", 0.0, 0.6667, 0.5373], ["C", 0.0, 0.1667, 0.5373], ["Si", 0.1667, 0.5, 0.4954], ["Si", 0.3333, 0.8333, 0.4954], ["Si", 0.1667, 1.0, 0.4954], ["Si", 0.3333, 0.3333, 0.4954], ["Si", 0.5, 0.6667, 0.4954], ["Si", 0.5, 0.1667, 0.4954], ["Si", 0.6667, 0.5, 0.4954], ["Si", 0.8333, 0.8333, 0.4954], ["Si", 0.6667, 1.0, 0.4954], ["Si", 0.8333, 0.3333, 0.4954], ["Si", 0.0, 0.6667, 0.4954], ["Si", 0.0, 0.1667, 0.4954], ["C", 0.1667, 0.6667, 0.4814], ["C", 0.3333, 0.0, 0.4814], ["C", 0.1667, 0.1667, 0.4814], ["C", 0.3333, 0.5, 0.4814], ["C", 0.5, 0.8333, 0.4814], ["C", 0.5, 0.3333, 0.4814], ["C", 0.6667, 0.6667, 0.4814], ["C", 0.8333, 0.0, 0.4814], ["C", 0.6667, 0.1667, 0.4814], ["C", 0.8333, 0.5, 0.4814], ["C", 0.0, 0.8333, 0.4814], ["C", 0.0, 0.3333, 0.4814], ["Si", 0.1667, 0.6667, 0.4396], ["Si", 0.3333, 0.0, 0.4396], ["Si", 0.1667, 0.1667, 0.4396], ["Si", 0.3333, 0.5, 0.4396], ["Si", 0.5, 0.8333, 0.4396], ["Si", 0.5, 0.3333, 0.4396], ["Si", 0.6667, 0.6667, 0.4396], ["Si", 0.8333, 0.0, 0.4396], ["Si", 0.6667, 0.1667, 0.4396], ["Si", 0.8333, 0.5, 0.4396], ["Si", 0.0, 0.8333, 0.4396], ["Si", 0.0, 0.3333, 0.4396], ["C", 1.0, 0.5, 0.4258], ["C", 0.1667, 0.8333, 0.4258], ["C", 0.0, 0.0, 0.4258], ["C", 0.1667, 0.3333, 0.4258], ["C", 0.3333, 0.6667, 0.4258], ["C", 0.3333, 0.1667, 0.4258], ["C", 0.5, 0.5, 0.4258], ["C", 0.6667, 0.8333, 0.4258], ["C", 0.5, 1.0, 0.4258], ["C", 0.6667, 0.3333, 0.4258], ["C", 0.8333, 0.6667, 0.4258], ["C", 0.8333, 0.1667, 0.4258], ["Si", 1.0, 0.5, 0.3839], ["Si", 0.1667, 0.8333, 0.3839], ["Si", 0.0, 0.0, 0.3839], ["Si", 0.1667, 0.3333, 0.3839], ["Si", 0.3333, 0.6667, 0.3839], ["Si", 0.3333, 0.1667, 0.3839], ["Si", 0.5, 0.5, 0.3839], ["Si", 0.6667, 0.8333, 0.3839], ["Si", 0.5, 1.0, 0.3839], ["Si", 0.6667, 0.3333, 0.3839], ["Si", 0.8333, 0.6667, 0.3839], ["Si", 0.8333, 0.1667, 0.3839], ["C", 0.1667, 0.6667, 0.3699], ["C", 0.3333, 0.0, 0.3699], ["C", 0.1667, 0.1667, 0.3699], ["C", 0.3333, 0.5, 0.3699], ["C", 0.5, 0.8333, 0.3699], ["C", 0.5, 0.3333, 0.3699], ["C", 0.6667, 0.6667, 0.3699], ["C", 0.8333, 0.0, 0.3699], ["C", 0.6667, 0.1667, 0.3699], ["C", 0.8333, 0.5, 0.3699], ["C", 0.0, 0.8333, 0.3699], ["C", 0.0, 0.3333, 0.3699], ["H", 0.1667, 0.6667, 0.3462], ["H", 0.3333, 0.0, 0.3462], ["H", 0.1667, 0.1667, 0.3462], ["H", 0.3333, 0.5, 0.3462], ["H", 0.5, 0.8333, 0.3462], ["H", 0.5, 0.3333, 0.3462], ["H", 0.6667, 0.6667, 0.3462], ["H", 0.8333, 0.0, 0.3462], ["H", 0.6667, 0.1667, 0.3462], ["H", 0.8333, 0.5, 0.3462], ["H", 0.0, 0.8333, 0.3462], ["H", 0.0, 0.3333, 0.3462], ["Si", 0.9995, 0.502, 0.9988], ["Si", 0.171, 0.8366, 0.9983], ["Si", 0.9997, 0.9998, 0.0006], ["Si", 0.1684, 0.3344, 0.0003], ["Si", 0.3371, 0.6676, 0.999], ["Si", 0.3319, 0.1667, 0.0011], ["Si", 0.5051, 0.4997, 0.999], ["Si", 0.6689, 0.8326, 0.9992], ["Si", 0.5046, 0.9974, 0.0001], ["Si", 0.66, 0.3234, 0.0001], ["Si", 0.8357, 0.6717, 0.9994], ["Si", 0.8353, 0.1668, 0.999], ["C", 0.1684, 0.6675, 0.0123], ["C", 0.3369, 0.001, 0.0133], ["C", 0.1656, 0.1671, 0.0142], ["C", 0.3366, 0.5005, 0.0128], ["C", 0.5018, 0.8311, 0.0138], ["C", 0.4993, 0.3323, 0.0142], ["C", 0.6684, 0.6669, 0.0136], ["C", 0.8336, 0.9995, 0.0137], ["C", 0.6685, 0.164, 0.0142], ["C", 0.8306, 0.4986, 0.012], ["C", 0.0037, 0.8347, 0.0135], ["C", 0.002, 0.3362, 0.013], ["Si", 0.167, 0.6668, 0.055], ["Si", 0.334, 1.0, 0.0554], ["Si", 0.1661, 0.1667, 0.0559], ["Si", 0.3341, 0.5003, 0.0553], ["Si", 0.5004, 0.8328, 0.0556], ["Si", 0.4999, 0.3333, 0.0558], ["Si", 0.6669, 0.6667, 0.0554], ["Si", 0.8329, 0.9997, 0.0555], ["Si", 0.6669, 0.1659, 0.0557], ["Si", 0.8325, 0.4996, 0.055], ["Si", 0.0007, 0.8334, 0.0554], ["Si", 0.0003, 0.334, 0.0553], ["C", 0.1667, 0.5, 0.0696], ["C", 0.3333, 0.8333, 0.0696], ["C", 0.1667, 1.0, 0.0696], ["C", 0.3333, 0.3333, 0.0696], ["C", 0.5, 0.6667, 0.0696], ["C", 0.5, 0.1667, 0.0696], ["C", 0.6667, 0.5, 0.0696], ["C", 0.8333, 0.8333, 0.0696], ["C", 0.6667, 1.0, 0.0696], ["C", 0.8333, 0.3333, 0.0696], ["C", 0.0, 0.6667, 0.0696], ["C", 0.0, 0.1667, 0.0696], ["Si", 0.1667, 0.5, 0.1115], ["Si", 0.3333, 0.8333, 0.1115], ["Si", 0.1667, 1.0, 0.1115], ["Si", 0.3333, 0.3333, 0.1115], ["Si", 0.5, 0.6667, 0.1115], ["Si", 0.5, 0.1667, 0.1115], ["Si", 0.6667, 0.5, 0.1115], ["Si", 0.8333, 0.8333, 0.1115], ["Si", 0.6667, 1.0, 0.1115], ["Si", 0.8333, 0.3333, 0.1115], ["Si", 0.0, 0.6667, 0.1115], ["Si", 0.0, 0.1667, 0.1115], ["C", 0.1667, 0.6667, 0.1255], ["C", 0.3333, 0.0, 0.1255], ["C", 0.1667, 0.1667, 0.1255], ["C", 0.3333, 0.5, 0.1255], ["C", 0.5, 0.8333, 0.1255], ["C", 0.5, 0.3333, 0.1255], ["C", 0.6667, 0.6667, 0.1255], ["C", 0.8333, 0.0, 0.1255], ["C", 0.6667, 0.1667, 0.1255], ["C", 0.8333, 0.5, 0.1255], ["C", 0.0, 0.8333, 0.1255], ["C", 0.0, 0.3333, 0.1255], ["Si", 0.1667, 0.6667, 0.1673], ["Si", 0.3333, 0.0, 0.1673], ["Si", 0.1667, 0.1667, 0.1673], ["Si", 0.3333, 0.5, 0.1673], ["Si", 0.5, 0.8333, 0.1673], ["Si", 0.5, 0.3333, 0.1673], ["Si", 0.6667, 0.6667, 0.1673], ["Si", 0.8333, 0.0, 0.1673], ["Si", 0.6667, 0.1667, 0.1673], ["Si", 0.8333, 0.5, 0.1673], ["Si", 0.0, 0.8333, 0.1673], ["Si", 0.0, 0.3333, 0.1673], ["C", 1.0, 0.5, 0.1811], ["C", 0.1667, 0.8333, 0.1811], ["C", 0.0, 0.0, 0.1811], ["C", 0.1667, 0.3333, 0.1811], ["C", 0.3333, 0.6667, 0.1811], ["C", 0.3333, 0.1667, 0.1811], ["C", 0.5, 0.5, 0.1811], ["C", 0.6667, 0.8333, 0.1811], ["C", 0.5, 1.0, 0.1811], ["C", 0.6667, 0.3333, 0.1811], ["C", 0.8333, 0.6667, 0.1811], ["C", 0.8333, 0.1667, 0.1811], ["Si", 1.0, 0.5, 0.223], ["Si", 0.1667, 0.8333, 0.223], ["Si", 0.0, 0.0, 0.223], ["Si", 0.1667, 0.3333, 0.223], ["Si", 0.3333, 0.6667, 0.223], ["Si", 0.3333, 0.1667, 0.223], ["Si", 0.5, 0.5, 0.223], ["Si", 0.6667, 0.8333, 0.223], ["Si", 0.5, 1.0, 0.223], ["Si", 0.6667, 0.3333, 0.223], ["Si", 0.8333, 0.6667, 0.223], ["Si", 0.8333, 0.1667, 0.223], ["C", 0.1667, 0.6667, 0.237], ["C", 0.3333, 0.0, 0.237], ["C", 0.1667, 0.1667, 0.237], ["C", 0.3333, 0.5, 0.237], ["C", 0.5, 0.8333, 0.237], ["C", 0.5, 0.3333, 0.237], ["C", 0.6667, 0.6667, 0.237], ["C", 0.8333, 0.0, 0.237], ["C", 0.6667, 0.1667, 0.237], ["C", 0.8333, 0.5, 0.237], ["C", 0.0, 0.8333, 0.237], ["C", 0.0, 0.3333, 0.237], ["H", 0.1667, 0.6667, 0.2607], ["H", 0.3333, 0.0, 0.2607], ["H", 0.1667, 0.1667, 0.2607], ["H", 0.3333, 0.5, 0.2607], ["H", 0.5, 0.8333, 0.2607], ["H", 0.5, 0.3333, 0.2607], ["H", 0.6667, 0.6667, 0.2607], ["H", 0.8333, 0.0, 0.2607], ["H", 0.6667, 0.1667, 0.2607], ["H", 0.8333, 0.5, 0.2607], ["H", 0.0, 0.8333, 0.2607], ["H", 0.0, 0.3333, 0.2607], ["La", 0.8565, 0.8628, 0.925], ["La", 0.7098, 0.121, 0.8035], ["O", 0.6675, 0.3309, 0.6436], ["O", 0.9131, 0.1849, 0.6985], ["In", 0.2769, 0.569, 0.8722], ["O", 0.4946, 0.5041, 0.6447], ["O", 0.5011, 0.1778, 0.6965], ["O", 0.1807, 0.0568, 0.7005], ["In", 0.9862, 0.3318, 0.9358], ["In", 0.3128, 0.0062, 0.6722], ["In", 0.0342, 0.8152, 0.8653], ["O", 0.5153, 0.4976, 0.9625], ["La", 0.0375, 0.0958, 0.7996], ["In", 0.0483, 0.6385, 0.68], ["In", 0.0037, 0.4462, 0.8142], ["O", 0.8418, 0.1712, 0.9634], ["O", 0.284, 0.2921, 0.7826], ["O", 0.3279, 0.3037, 0.9079], ["La", 0.0266, 0.3715, 0.7388], ["O", 0.4473, 0.5995, 0.7605], ["O", 0.2861, 0.3368, 0.6973], ["O", 0.6732, 0.8302, 0.9627], ["O", 0.3212, 0.412, 0.8523], ["O", 0.365, 0.8654, 0.9089], ["In", 0.014, 0.9315, 0.7293], ["O", 0.7893, 0.9641, 0.7818], ["O", 0.413, 0.7544, 0.8479], ["O", 0.6443, 0.0073, 0.8512], ["O", 0.9335, 0.6191, 0.8334], ["O", 0.5112, 0.9877, 0.9638], ["O", 0.8398, 0.6862, 0.963], ["O", 0.8211, 0.3112, 0.9054], ["In", 0.3045, 0.7856, 0.808], ["O", 0.1663, 0.3395, 0.6439], ["O", 0.1718, 0.335, 0.9628], ["O", 0.2258, 0.5627, 0.8028], ["O", 0.4885, 0.0068, 0.6428], ["O", 0.9954, 0.489, 0.6445], ["O", 0.2154, 0.8368, 0.8453], ["In", 0.3883, 0.1786, 0.8036], ["O", 0.4921, 0.6931, 0.695], ["La", 0.7098, 0.4234, 0.7407], ["In", 0.8233, 0.2978, 0.6688], ["In", 0.5073, 0.3428, 0.6706], ["O", 0.7734, 0.6316, 0.7748], ["O", 0.0112, 0.184, 0.9083], ["O", 0.591, 0.6779, 0.8172], ["In", 0.1642, 0.6954, 0.9317], ["O", 0.4813, 0.6548, 0.9016], ["O", 0.0975, 0.9906, 0.8983], ["La", 0.4411, 0.1048, 0.931], ["In", 0.8746, 0.4703, 0.8707], ["O", 0.1831, 0.8473, 0.9621], ["O", 0.2582, 0.783, 0.7624], ["In", 0.3815, 0.4954, 0.805], ["O", 0.4502, 0.0202, 0.8098], ["O", 0.9852, 0.6629, 0.9027], ["O", 0.4762, 0.1581, 0.8808], ["In", 0.7375, 0.6007, 0.8228], ["La", 0.7283, 0.7144, 0.6795], ["In", 0.1585, 0.1533, 0.9366], ["In", 0.4912, 0.0525, 0.7334], ["O", 0.708, 0.9381, 0.9028], ["O", 0.6211, 0.4941, 0.7033], ["O", 0.3335, 0.1752, 0.644], ["O", 0.6835, 0.4842, 0.8844], ["O", 0.0753, 0.9172, 0.7726], ["O", 0.8433, 0.6582, 0.6443], ["In", 0.4259, 0.9608, 0.8623], ["O", 0.3703, 0.8821, 0.7005], ["O", 0.0661, 0.4682, 0.8589], ["O", 0.1647, 0.8224, 0.6465], ["O", 0.996, 0.9953, 0.645], ["O", 0.6597, 0.8339, 0.6432], ["O", 0.3211, 0.1666, 0.9648], ["In", 0.3145, 0.5138, 0.6726], ["O", 0.9874, 0.7284, 0.7157], ["O", 0.3317, 0.672, 0.6427], ["O", 0.0522, 0.1443, 0.743], ["In", 0.2877, 0.2394, 0.7368], ["O", 0.6362, 0.298, 0.9641], ["In", 0.7902, 0.0434, 0.7358], ["O", 0.7276, 0.2013, 0.7468], ["In", 0.4777, 0.3487, 0.8678], ["O", 0.4454, 0.1963, 0.7566], ["O", 0.9666, 0.268, 0.7878], ["O", 0.957, 0.1314, 0.8466], ["In", 0.8225, 0.1483, 0.8779], ["O", 0.5618, 0.9091, 0.7454], ["In", 0.4975, 0.8497, 0.6668], ["In", 0.371, 0.7124, 0.7325], ["O", 0.2239, 0.115, 0.8354], ["O", 0.7917, 0.8526, 0.725], ["In", 0.6282, 0.8005, 0.8605], ["O", 0.9995, 0.001, 0.964], ["O", 0.8199, 0.7835, 0.8588], ["O", 0.181, 0.5149, 0.9156], ["O", 0.5417, 0.3861, 0.8216], ["In", 0.0807, 0.1647, 0.6745], ["In", 0.6629, 0.749, 0.7686], ["In", 0.3597, 0.4952, 0.9348], ["O", 0.9421, 0.4961, 0.7699], ["In", 0.0314, 0.7116, 0.7636], ["O", 0.8809, 0.439, 0.7034], ["In", 0.5253, 0.8374, 0.9328], ["In", 0.1464, 0.1892, 0.8706], ["O", 0.1867, 0.566, 0.7041], ["La", 0.7544, 0.4868, 0.9336], ["O", 0.8258, 0.151, 0.6418], ["O", 0.9949, 0.5083, 0.9615], ["O", 0.7971, 0.3082, 0.8366], ["O", 0.3454, 0.6696, 0.9619]]}, "definitions": "The barrier for holes is the channel's valence edge less the insulator's, and that for electrons is the insulator's conduction edge less the channel's. By our own rule, the glass's valence edge passes over one filled level for every 20 anions, which in oxides usually puts it 0.2 to 0.7 eV under the highest, and with nitrogen can put it further. Its conduction edge passes over up to as many empty levels that are spread over fewer than ten atoms.", "run_times": ["r²SCAN and HSE06 on the channel's crystal (8 atoms): 8 s on 16 vCPUs (Intel Xeon).", "melt, quench and vibrations of the glass with PET-MAD, 6 runs (110 atoms): 834 to 1,153 s each on 4 vCPUs (Intel Xeon).", "r²SCAN relaxation of the glass in the DFT code, 6 runs (110 atoms): 163 to 472 s each on 16 vCPUs (AMD EPYC, Intel Xeon).", "levels of the glass in the DFT code, once with HSE06 and twice with dielectric-dependent PBE0, 6 runs (110 atoms): 335 to 518 s each on 16 vCPUs (AMD EPYC).", "melt and quench of the insulator on the channel with PET-MAD, 10 runs (280 atoms): 1,301 to 2,198 s each on 16 vCPUs (AMD EPYC).", "r²SCAN relaxation of the stack in the DFT code, 10 runs (376 atoms): 198 to 679 s each on 16 vCPUs (AMD EPYC, Intel Xeon)."]}